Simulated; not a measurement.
{"formula": "MnNi4Sn", "space_group": "C2/m", "property": "magnetic moments under pressure", "method": {"name": "r²SCAN, from cells of slightly less and more volume with the shape and atoms relaxed, at 0 K", "program": "dft", "known_error": "In our tests of r²SCAN on three strongly magnetic metals, the net moment's fall with pressure was within 12% of the measured one in two of them, but three times too small in YFe₂, and in 29 crystals whose d ln m/d ln V was 1 or more, another meta-GGA found no magnetic order in half, and typically differed by a factor of two in the rest."}, "notes": ["The values leave out spin–orbit coupling.", "The remaining notes are on the crystal's structure and ground state.", "r²SCAN can give a metal moments that are too large, or that the real one lacks, and can choose the wrong order."], "structure": {"cell": {"a": 8.216, "b": 3.516, "c": 5.459, "beta": 108.52}, "sites": [["Mn", "2a", 0, 0, 0], ["Ni", "4i", 0.3293, 0, 0.151], ["Ni", "4i", 0.3334, 0, 0.6831], ["Sn", "2c", 0, 0, 0.5]], "relaxed_in": "r²SCAN", "starting_structure": "a calculated one from the Alexandria database"}, "values": {"log_moment_slope_with_log_volume": 0.91, "hydrostatic_bulk_modulus_GPa": 166}, "ground_state": {"method": "r²SCAN", "program": "dft", "energy_above_hull_meV_per_atom": 96, "magnetic_order": "antiferromagnetic"}, "notes_on_the_results": {"notes": ["With 2% less and more volume (steps of 0.02 in ln V), and the shape and atoms relaxed, in the same magnetic order, the pressure changes by +3.50 and −3.16 GPa, which is a bulk modulus of 166 GPa. Each 1% of volume changes a by 0.31%, b by 0.29% and c by 0.41%, and the angles too.", "The integral of the spin density's size, which is 0.91 μB per atom, changes by −1.81% when squeezed and by +1.83% when stretched, so d ln m/d ln V is 0.91."]}, "run_times": {"this_property": ["r²SCAN relaxation in a fixed cell, 7 runs (12 atoms, 560 k-points, spin-polarised): from 23 s (1 step) to 59 s (3 steps) on 16 vCPUs, summing to 5.0 min."]}}